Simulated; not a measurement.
{"series": "Capture at the levels of Si_Ga–N_i in wurtzite GaN", "what_changes": "the charge", "about": "These values are gathered from the members' own records, and the series may have further members that aren't given here. A pair of members is compared in the methods that have both. The methods disagree on it if two put it in opposite orders, each by more than any stated margin, and it's otherwise too close to tell if one is within that margin. Signs are counted likewise. A percentage is null where the mean size is within the margin. Agreement between methods doesn't show that they're right.", "quantities": [{"quantity": "the level above the valence band, in eV", "methods_and_checks": ["DFT, in supercells of 120 to 224 sites, with the screened hybrid HSE06, r²SCAN with 1/ε∞ of exact exchange (DD-r²SCAN), the middle-range hybrid HISS and plain r²SCAN. Each has its own band edges and its own curves, along the line between the two charges' minima. A small v is a vacancy. HSE06's levels passed their lab check, missing 55 measured ones, mostly in Si, Ge and GaN, by 0.13 eV on average (10% of the gap), while HISS's and r²SCAN's failed it. HSE06's differences within a host missed by 0.14 eV, nearly their own mean size, its only three in oxides were about 0.4 eV too shallow, and no gate oxide or silicon nitride was checked."], "members": [{"member": "(+2/+1)", "note": "Its own record has further notes.", "HSE06": 1.04, "DD-r²SCAN": 1.29, "HISS": 1.36, "r²SCAN": 0.55}, {"member": "(+1/0)", "HSE06": 1.8, "DD-r²SCAN": 2.08, "HISS": 2.22, "r²SCAN": 1.29}], "agreement": {"margin": 0.03, "all methods": {"on_each_member's_sign": {"disagree": 0}, "on_each_pair's_order": {"disagree": 0}}, "DD-r²SCAN against HSE06": {"on_each_member's_sign": {"disagree": 0}, "on_each_pair's_order": {"disagree": 0}, "mean_difference": 0.265, "mean_absolute_difference_as_percent_of_the_mean_size": 18.7, "mean_absolute_difference_in_changes_between_members_as_percent_of_their_mean_size": 3.9}, "HISS against HSE06": {"on_each_member's_sign": {"disagree": 0}, "on_each_pair's_order": {"disagree": 0}, "mean_difference": 0.37, "mean_absolute_difference_as_percent_of_the_mean_size": 26.1, "mean_absolute_difference_in_changes_between_members_as_percent_of_their_mean_size": 13.2}, "r²SCAN against HSE06": {"on_each_member's_sign": {"disagree": 0}, "on_each_pair's_order": {"disagree": 0}, "mean_difference": -0.5, "mean_absolute_difference_as_percent_of_the_mean_size": 35.2, "mean_absolute_difference_in_changes_between_members_as_percent_of_their_mean_size": 2.6}}}, {"quantity": "the mean of the two charges' relaxation energies, in eV", "methods_and_checks": ["DFT, in supercells of 120 to 224 sites, with the screened hybrid HSE06, r²SCAN with 1/ε∞ of exact exchange (DD-r²SCAN), the middle-range hybrid HISS and plain r²SCAN. Each has its own band edges and its own curves, along the line between the two charges' minima. A small v is a vacancy. These missed their lab check: 20 in HSE06, mostly in GaN, were too large by 0.17 eV on average (53% of their mean), as an offset and not a factor, though changes within a host were good to 28%."], "members": [{"member": "(+2/+1)", "note": "Its own record has further notes.", "HSE06": 0.84, "DD-r²SCAN": 0.87, "HISS": 0.95, "r²SCAN": 0.74}, {"member": "(+1/0)", "HSE06": 0.79, "DD-r²SCAN": 0.81, "HISS": 0.82, "r²SCAN": 0.74}], "agreement": {"margin": 0.03, "all methods": {"on_each_member's_sign": {"disagree": 0}, "on_each_pair's_order": {"agree": 0, "disagree": 0}}, "DD-r²SCAN against HSE06": {"on_each_member's_sign": {"disagree": 0}, "on_each_pair's_order": {"disagree": 0}, "mean_difference": 0.025, "mean_absolute_difference_as_percent_of_the_mean_size": 3.1, "mean_absolute_difference_in_changes_between_members_as_percent_of_their_mean_size": 20.0}, "HISS against HSE06": {"on_each_member's_sign": {"disagree": 0}, "on_each_pair's_order": {"disagree": 0}, "mean_difference": 0.07, "mean_absolute_difference_as_percent_of_the_mean_size": 8.6, "mean_absolute_difference_in_changes_between_members_as_percent_of_their_mean_size": 160.0}, "r²SCAN against HSE06": {"on_each_member's_sign": {"disagree": 0}, "on_each_pair's_order": {"agree": 0, "disagree": 0}, "mean_difference": -0.075, "mean_absolute_difference_as_percent_of_the_mean_size": 9.2, "mean_absolute_difference_in_changes_between_members_as_percent_of_their_mean_size": 100.0}}}, {"quantity": "the classical barrier to capturing an electron, in eV, where the level is in the gap and the curves give one under 2.5", "methods_and_checks": ["DFT, in supercells of 120 to 224 sites, with the screened hybrid HSE06, r²SCAN with 1/ε∞ of exact exchange (DD-r²SCAN), the middle-range hybrid HISS and plain r²SCAN. Each has its own band edges and its own curves, along the line between the two charges' minima. A small v is a vacancy. These missed their lab check: half of 16 in HSE06 were 0.12 to 2.3 eV where the measured activation energy is under 0.09, so a high one doesn't show that the real capture is slow."], "members": [{"member": "(+2/+1)", "note": "Its own record has further notes. r²SCAN's rests on an extended curve."}, {"member": "(+1/0)", "r²SCAN": 0.07}]}, {"quantity": "the classical barrier to capturing a hole, in eV, where the level is in the gap and the curves give one under 2.5", "methods_and_checks": ["DFT, in supercells of 120 to 224 sites, with the screened hybrid HSE06, r²SCAN with 1/ε∞ of exact exchange (DD-r²SCAN), the middle-range hybrid HISS and plain r²SCAN. Each has its own band edges and its own curves, along the line between the two charges' minima. A small v is a vacancy. These missed their lab check: half of 16 in HSE06 were 0.12 to 2.3 eV where the measured activation energy is under 0.09, so a high one doesn't show that the real capture is slow."], "members": [{"member": "(+2/+1)", "note": "Its own record has further notes.", "HSE06": 0.02, "DD-r²SCAN": 0.07, "HISS": 0.06, "r²SCAN": 0.01}, {"member": "(+1/0)", "note": "HSE06's, DD-r²SCAN's and r²SCAN's rest on an extended curve.", "r²SCAN": 0.08}]}]}